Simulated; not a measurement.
{"formula": "WMo", "space_group": "Cmmm", "property": "pair of antisites", "of": {"defect": "Mo and W on each other's sites", "charge": 0}, "method": {"name": "r²SCAN supercell, relaxed in a fixed cell", "program": "dft", "known_error": "It wasn't checked against measurement; in our tests larger cells changed it by up to 0.52 eV, and may change it by more where the two atoms aren't neighbours or leave their sites."}, "notes": ["Two nearby atoms of unlike elements, from among Mo and W, were exchanged in a supercell of 48 atoms that repeats every 9.5 Å, and all atoms were relaxed in the fixed cell.", "The values leave out spin–orbit coupling."], "values": {"energy_to_exchange_two_nearby_atoms_eV": 0.0}, "structure": {"cell": {"a": 3.159, "b": 4.471, "c": 4.468}, "sites": [["W", "2a", 0, 0, 0], ["Mo", "2c", 0.5, 0, 0.5]], "relaxed_in": "r²SCAN", "starting_structure": "a calculated one from the Materials Project"}, "ground_state": {"method": "r²SCAN", "program": "dft", "energy_above_hull_meV_per_atom": 7, "magnetic_order": "none"}, "notes_on_the_results": {"notes": ["The pair is Mo–W (2.74 Å), whose exchange takes 0.00 eV.", "The mean distance to the atoms that were nearest to each site goes from 2.74 to 2.74 Å with W on Mo's site (3 W and 5 Mo) and from 2.74 to 2.74 Å with Mo on W's site (5 W and 3 Mo).", "A learned potential (PET-OMat) gave DFT its first guess, and found no other low minimum by pushing the atoms around this pair, leaving aside any in which it goes back.", "The remaining notes are on the crystal's structure and ground state.", "The crystal lies 7 meV per atom above another structure of this formula, one from OQMD in space group Pm-3m."]}, "run_times": {"this_property": ["The learned potential PET-OMat, relaxations of a supercell with an antisite pair (48 atoms, 1 defect position): 33 s on 16 vCPUs (AMD EPYC).", "r²SCAN relaxation in a fixed cell (48 atoms, 3×3×3 k-mesh, 4 steps): 51 s on 16 vCPUs (AMD EPYC).", "r²SCAN relaxation in a fixed cell (48 atoms, 3×3×3 k-mesh, 4 steps): 4 s on one H100 GPU.", "r²SCAN single point, 3 runs (48 atoms): from 5 s (3×3×3 k-mesh, spin-polarised) to 7 s (180 k-points) on one H100 GPU, summing to 18 s.", "r²SCAN single point, 2 runs (2 atoms): 15 s (648 k-points) and 41 s (4,320 k-points) on 4 vCPUs (Intel Xeon).", "Together these used 26 vCPU-minutes and 22 s of an H100.", "Its runs, timed or not, include those on the perfect crystal."]}}